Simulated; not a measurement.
{"formula": "CsRbSb2Se4", "space_group": "C2", "property": "effective masses", "method": {"name": "r²SCAN+rVV10 without spin–orbit coupling or phonons, as the bare bands' conductivity masses, averaged over each edge's carriers at 300 K", "program": "The DFT code and BoltzTraP2 26.3.1", "known_error": "We have no test on bands as narrow as its holes', whose masses depend strongly on the functional, and whose real carriers often hop as small polarons, while in our tests the electrons' masses of 12 semiconductors were 8% off HSE06's."}, "notes": ["A carrier's mass is the harmonic mean over directions.", "The distance to the next band is the least at one k-point, among the states within 0.1 eV of the edge.", "Spin–orbit coupling on its heavy atoms can change the masses markedly.", "Coordinates of k are in the reciprocal axes of the conventional cell.", "The remaining notes are on the crystal's structure and ground state.", "The gap in r²SCAN+rVV10 is typically 20 to 30% too narrow, by our tests."], "structure": {"cell": {"a": 9.409, "b": 10.281, "c": 7.181, "beta": 119.63}, "sites": [["Cs", "2a", 0, 0, 0], ["Rb", "2b", 0, 0.3079, 0.5], ["Sb", "2a", 0, 0.5711, 0], ["Sb", "2b", 0, 0.7372, 0.5], ["Se", "4c", 0.2002, 0.5855, 0.4597], ["Se", "4c", 0.2017, 0.7224, 0.9622]], "relaxed_in": "r²SCAN+rVV10", "starting_structure": "a calculated one from the Open Quantum Materials Database"}, "values": {"electron_mass_mₑ": 0.65, "electron_masses_by_direction_mₑ": {"at 2° from the normal to the ab plane": 2.9, "across that direction": 0.47}, "electron_density_of_states_mass_mₑ": 1.2, "effective_density_of_conduction_states_at_300_K_per_cm3": 3.3e+19, "conduction_bottom_at": "near k = (0.08, 1, −0.28)", "distance_to_the_next_conduction_band_eV": 0.06, "hole_mass_mₑ": 3.3, "hole_masses_by_direction_mₑ": {"at 19° from c": 2.0, "along b": 4.0, "at 19° from the normal to the bc plane": 6.2}, "hole_density_of_states_mass_mₑ": 3.6, "effective_density_of_valence_states_at_300_K_per_cm3": 1.7e+20, "valence_top_at": "zone-boundary point k = (0, 1, 0)", "distance_to_the_next_valence_band_eV": 0.16}, "ground_state": {"method": "r²SCAN+rVV10", "program": "dft", "energy_above_hull_meV_per_atom": 35, "magnetic_order": "none"}, "run_times": {"this_property": ["r²SCAN+rVV10 single point with band energies, 6 runs (8 atoms, 36 k-points): from 8 s (bands at 156 k-points) to 30 s (bands at 320 k-points) on 16 vCPUs, summing to 2.0 min.", "r²SCAN+rVV10 single point with band energies (8 atoms, 36 k-points, bands at 1 k-point): 18 s on 4 vCPUs (Intel Xeon).", "BoltzTraP2, band interpolation and Boltzmann transport (8 atoms, 4 bands, 702 irreducible k-points): 26 s on 4 vCPUs (Intel Xeon).", "Together these used 34 vCPU-minutes."]}}